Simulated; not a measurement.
{"formula": "PbTa2V2O11", "space_group": "R-3m", "property": "quasiparticle band gap", "method": {"name": "G₀W₀ from r²SCAN with the DFT code's correction for the incomplete basis, without phonons or spin–orbit coupling, but for the values that name the coupling", "program": "The DFT code, with the basis correction from", "known_error": "In our tests on 28 compounds of Ti, V or Cr, G₀W₀ from r²SCAN with the basis correction and the self-energy's diagonal alone missed 9 measured band gaps by 0.3 eV on average (by 6% in the median) and by 0.9 at worst, and was too wide in 7 and too narrow in 2. It lay from 0.27 eV below to 2.61 eV above the 19 measured optical gaps, which excitons can lower, and differed from them by 32% in the median. Spin–orbit coupling was included in 24 of those tests."}, "notes": ["For the gap with spin–orbit coupling, each band edge is moved as the coupling moves it in r²SCAN.", "Excitons absorb light below this gap: by some tens of meV in a covalent semiconductor, by up to several tenths of an eV in an oxide, and by 1 to 4 eV where molecular ions or separate groups, such as NO₂⁻ or VO₄³⁻, hold them.", "Coordinates of k are in the reciprocal axes of the conventional cell."], "caution": "Some of these results are doubtful; see the notes after them.", "structure": {"cell": {"a": 5.558, "c": 27.06}, "sites": [["Pb", "3a", 0, 0, 0], ["Ta", "6c", 0, 0, 0.1292], ["V", "6c", 0, 0, 0.3933], ["O", "6c", 0, 0, 0.3331], ["O", "9d", 0.5, 0, 0.5], ["O", "18h", 0.1609, 0.8391, 0.0793]], "relaxed_in": "r²SCAN", "starting_structure": "a calculated one from the Open Quantum Materials Database"}, "values": {"band_gap_eV": 4.36, "gap_type": "direct, or nearly so", "valence_top_at": "Γ", "conduction_bottom_at": "Γ", "least_direct_gap_eV": 4.36, "numerical_error_eV": 0.25, "quasiparticle_weight_at_valence_top": 0.74, "quasiparticle_weight_at_conduction_bottom": 0.77, "gap_between_the_same_states_in_r²SCAN_eV": 3.1, "gap_between_the_same_states_with_bare_exchange_eV": 14.1, "band_gap_with_spin_orbit_eV": 4.26, "least_direct_gap_with_spin_orbit_eV": 4.26}, "measured": ["Measured on PbTa2V2O11 (Cm): band gap 2.24 eV (powder, UV-vis diffuse reflectance)."], "ground_state": {"method": "r²SCAN", "program": "dft", "energy_above_hull_meV_per_atom": 12, "band_gap_eV": 3.1, "band_gap_with_spin_orbit_eV": 2.99, "magnetic_order": "none"}, "notes_on_the_results": {"notes": ["Other k-points, in another valley or along a flat band, lie so near an edge in energy that whether the gap is direct is too close to tell. Taken at face value, the valence band is about as high at the zone-boundary point k = (0, 0, 1.5) as at Γ.", "On 32 k-points, with the screening and the empty bands cut off at 100 eV, G₀W₀'s gap is an unconverged 4.40 eV between the final edge states. Extrapolating the mesh, from 16 and 32 points, changes that by −0.01 eV. The DFT code's own correction for the incomplete basis, taken from two further runs on that finer mesh, one without it and one with it and with the program's own choice of bands and screening cutoff, changes it by −0.03 eV. The numerical error is about ±0.25 eV, mostly from the basis. The basis's share of that error isn't measured for this crystal, but is taken as 40% of the correction, and at least 0.25 eV.", "The compact d levels of V converge very slowly with the basis in GW, so where they form a band edge, the gap rests on the DFT code's correction for that basis, and may be off by a few tenths of an eV. Its accuracy isn't established for V, where the error may be larger.", "As is usual, this G₀W₀ takes only the self-energy's diagonal, and linearises the quasiparticle equation. The weights Z are from the runs without the basis correction.", "The DFT code gives the quasiparticle levels and their correction for the basis, and our own scripts extrapolate them in k-points and interpolate them onto a denser mesh of k-points."]}, "run_times": {"this_property": ["G₀W₀@r²SCAN quasiparticle energies with their ground state (16 atoms, 16 k-points, 614 bands, 100 eV screening cutoff): 61 s on 4 vCPUs (Intel Xeon).", "G₀W₀@r²SCAN quasiparticle energies with their ground state (16 atoms, 32 k-points, 614 bands, 100 eV screening cutoff): 23 s on 16 vCPUs (Intel Xeon).", "G₀W₀@r²SCAN quasiparticle energies without the basis correction, with their ground state (16 atoms, 32 k-points, 614 bands, 100 eV screening cutoff): 84 s on 4 vCPUs (Intel Xeon).", "G₀W₀@r²SCAN quasiparticle energies with the basis correction, with their ground state (16 atoms, 32 k-points, 417 bands, 100 eV screening cutoff): 2.4 min on 4 vCPUs (Intel Xeon).", "r²SCAN+SOC single point with band energies (16 atoms, 32 k-points, with a search for the band edges over many further k-points): 14 s on 16 vCPUs (Intel Xeon).", "Together these used 29 vCPU-minutes."]}}